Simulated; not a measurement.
{"formula": "Y2VIr4Si3", "space_group": "P-4m2", "property": "orbital make-up of the electronic states", "method": {"name": "r²SCAN, with Löwdin's projections of the states", "program": "our DFT code", "known_error": "In our tests on 61 crystals, our DFT code and VASP agreed within 0.05 eV on a centre and 1 point on a share nine times in ten, but another choice of orbitals often changes a share by 10 to 60% of itself, and typically moves a centre by 0.1 eV, or by 0.3 for an early metal's d and 0.7 for a metal's p."}, "notes": ["Our DFT code projects the states on free atoms' orbitals, made orthogonal by Löwdin's method, and our own script averages over energy, so counts and shares are approximate.", "A shell's centre is the mean energy of the middle 80% of its filled states, over all its element's atoms, and its marks are the means around their 10% and 90% points. Its count includes its share of the bonds, so a formally empty shell has one too.", "Energies are from the Fermi level, and states are counted down to −12 eV, or −17 for Y 4d, V 3d and Si 3p. A shell may have gaps between its marks, so its centre is a mean and needn't be a level. Weight in a distant band can pull a mark far out, and the centre too.", "Densities of states are of both spins, and are converged to about 5%, except beside narrow peaks and in dips. Those at the Fermi level are averaged over about 0.1 eV, so beside a steep edge they take in its tail.", "The rest of the states lies in shells that aren't named, such as most elements' outer s, or in no orbital, as between the atoms. Most metals' empty p shells aren't projected on, so their neighbours' counts and shares take in part of that weight.", "The d shell of Y is wide enough to take in part of the neighbours' states, so its weight in the filled states and at the Fermi level can be too high.", "These states are calculated without spin–orbit coupling, which would split Ir 5d.", "The remaining notes are on the crystal's structure and ground state.", "r²SCAN can give a metal moments that are too large, or that the real one lacks, and can choose the wrong order."], "caution": "The crystal's structure or ground state is in some doubt; see the notes after the results.", "values": {"filled_shells": {"Y 4d": {"electrons_per_atom": 2.1, "centre_eV": -2.83, "lower_mark_eV": -7.4, "upper_mark_eV": -0.3}, "V 3d": {"electrons_per_atom": 3.9, "centre_eV": -2.23, "lower_mark_eV": -4.7, "upper_mark_eV": -0.3}, "Ir 5d": {"electrons_per_atom": 8.1, "centre_eV": -3.5, "lower_mark_eV": -5.7, "upper_mark_eV": -1.6}, "Si 3p": {"electrons_per_atom": 2.9, "centre_eV": -4.27, "lower_mark_eV": -6.4, "upper_mark_eV": -0.9}}, "states_at_the_fermi_level_per_eV_per_atom": 0.53, "mean_states_per_eV_per_atom_in_ranges_from_the_fermi_level": {"−1.5 to 0 eV": 0.56, "−0.3 to 0 eV": 0.58, "0 to 0.3 eV": 0.5, "0 to 1.5 eV": 0.48}, "shares_at_the_fermi_level_percent": {"Y 4d": 25, "Ir 5d": 22, "V 3d": 22, "Si 3p": 17, "the rest": 13}, "states_at_the_fermi_level_per_eV_per_atom_of_its_element": {"Y 4d": 0.67, "V 3d": 1.18, "Ir 5d": 0.3, "Si 3p": 0.3}}, "structure": {"cell": {"a": 4.07, "c": 10.118}, "sites": [["Y", "2g", 0, 0.5, 0.2532], ["V", "1a", 0, 0, 0], ["Ir", "1c", 0.5, 0.5, 0.5], ["Ir", "1d", 0, 0, 0.5], ["Ir", "2g", 0, 0.5, 0.8637], ["Si", "1b", 0.5, 0.5, 0], ["Si", "2g", 0, 0.5, 0.628]], "relaxed_in": "r²SCAN", "starting_structure": "a calculated one from the Alexandria database"}, "ground_state": {"method": "r²SCAN", "program": "our DFT code", "energy_above_hull_meV_per_atom": 0, "magnetic_order": "ferromagnetic", "kind_of_order_is_decided_in_this_method": false}, "notes_on_the_results": {"notes": ["Within 1.5 eV of the Fermi level the density of states, per eV and atom and averaged over about 0.1 eV, is highest (0.72) at +1.20 eV. Within 1.5 eV of the Fermi level it is lowest (0.23) at +0.80 eV.", "The remaining notes are on the crystal's structure and ground state.", "The magnetic order is undecided, since the lowest states are too close to rank with confidence."]}, "run_times": {"this_property": ["Our DFT code, r²SCAN single point with density of states (10 atoms, 324 k-points, 1,792-point k-mesh for the density of states, spin-polarised): 39 s on 16 vCPUs (AMD EPYC)."]}}